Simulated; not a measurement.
{"formula": "Mg2Ti3O8", "space_group": "P6_3mc", "property": "point defect", "of": {"defect": "N on O's site", "site": ["O", "2b", "1/3", "2/3", 0.7856]}, "method": {"name": "r²SCAN supercell at one k-point, searched from several starting structures in PBEsol, relaxed in VASP, given its energies by single points in our DFT code, corrected for its size, and set against HSE06's band edges", "program": "VASP 6.6.1 for the supercells' structures, with our DFT code for their energies, our DFT code for the band edges and the permittivity, and pydefect 0.10.1 for the correction", "known_error": "Twenty-four acceptors' levels were 0.26 eV from measured ones on average, and mostly too deep; formation energies were 0.5 eV off for Schottky and Frenkel pairs, nearly all in halides, and a like calculation of neutral oxygen vacancies was 0.8 eV off. All those tests but the oxygen vacancies' had VASP's energies for the supercells, and not our DFT code's. The cells weren't relaxed again in our DFT code, which would usually change the energies only slightly."}, "notes": ["No charge more positive than +3 was calculated, though it may reach one, so a level may be missing, and the formation energy too high. Only the nearest neighbours are listed, so longer bonds may be left out. In such a compound of Ti, HSE06's gap may be too wide as well as too narrow, and the levels' depths err with it. The edges' error also passes into the formation energies of charged states, and of those with a shallow or localised carrier.", "The remaining notes are on the crystal's structure and ground state.", "In a wide-gap oxide of Ti, V, Nb, Ta, Mo or W, the gap in r²SCAN is typically 0 to 15% below the measured edge of absorption, by our tests."], "caution": "Some of these results are doubtful; see the notes after them.", "structure": {"cell": {"a": 5.915, "c": 9.341}, "sites": [["Mg", "2b", "1/3", "2/3", 0], ["Mg", "2b", "1/3", "2/3", 0.3931], ["Ti", "6c", 0.1628, 0.8372, 0.6726], ["O", "2a", 0, 0, 0.0649], ["O", "2b", "1/3", "2/3", 0.7856], ["O", "6c", 0.1634, 0.8366, 0.2713], ["O", "6c", 0.4811, 0.5189, 0.5503]], "relaxed_in": "r²SCAN", "starting_structure": "a calculated one from the Materials Project"}, "values": {"host_band_gap_eV": 4.39, "stable_charges": [3, -1], "further_charges_may_be_stable": true, "transition_levels": [{"charges": "+3/-1", "above_valence_band_eV": 1.68, "below_conduction_band_eV": 2.72}], "formation_energy_with_fermi_level_at_valence_band_top_eV": {"+3": null, "-1": 4.08}, "formation_energy_with_fermi_level_in_mid_gap_eV": 1.88, "growth_for_these_energies": {"favours_the_defect": "most", "chemical_potentials_from_elements_at_0_K_eV": {"N": -1.03, "O": -3.57}, "in_equilibrium_with": ["the phases into which the crystal would decompose, in its place", "N₂ gas at 1000 K and 1 bar", "solid MgTi₂O₅ from the Materials Project", "solid MgTiO₃ from the Materials Project", "solid TiN from the Materials Project"]}}, "ground_state": {"method": "r²SCAN", "program": "our DFT code", "energy_above_hull_meV_per_atom": 48, "magnetic_order": "none"}, "notes_on_the_results": {"notes": ["Charges from +3 to −1 were calculated, in a supercell of 78 atoms whose images lie 10.2 Å apart. There, at one mean-value k-point, away from Γ, VASP relaxed 23 defect structures with PBEsol, and then, with r²SCAN, the best at each charge that the defect held. A relaxation stops, often at its first step in the second functional, once it is predicted to gain under 4 meV more in the first or 8 meV in the second, and that gain is counted. One that runs out of steps may have up to 50 meV left. The size correction (after Kumagai and Oba) uses a static permittivity of 8 to 83 by axis. Of three sites it is on the one that is lowest at a charge of −1, by 0.60 and 0.75 eV in PBEsol. Its other charges were started only there, and on another site its levels may differ. Of the four sites that O has, only three were calculated.", "Aligned by the mean electrostatic potential, HSE06's valence-band top lies 0.69 eV below r²SCAN's, and its conduction-band bottom 0.55 eV above r²SCAN's, whose gap is 3.15 eV with the supercell's settings. Unless it is said below, a deep level stays put while those edges move, so its depth changes by that edge's shift.", "The formation energies and levels are from single points in our DFT code with r²SCAN, at the same k-point, on the structures that VASP relaxed: the perfect cell's and the defect's at charges of +3, +2, +1, 0 and −1, and also as the trapped hole distorts it. The elements' energies are our DFT code's too, as the chemical potentials are. The structures, the spins and the orbitals that decide which states count are VASP's. So are r²SCAN's own gap and band edges above.", "The level (+3/−1) takes more than one electron at once (negative U), and there the charge +2 lies 1.22 eV higher, +1 lies 1.64 eV higher and 0 lies 0.67 eV higher with its hole self-trapped (and its self-interaction taken out).", "At a charge of −1, it has 3 Ti at 1.96 Å and 1 Mg at 2.04 Å, where O had 1 Mg at 2.00 Å and 3 Ti at 2.04 Å. At a charge of +3, it has 2 O at 1.37 to 1.49 Å and 2 Ti at 1.90 to 2.03 Å, where O had 1 Mg at 2.00 Å and 3 Ti at 2.04 Å (of which 1 Mg is now 3.95 Å away and 1 Ti is now 3.21 Å away), and lies 1.5 Å off the site, and one Mg atom has moved 1.0 Å away from the defect's site.", "These energies put the crystal 48 meV per atom above its competing phases of other formulas, so it is taken as level with them, which narrows the chemical potentials' range or fixes them.", "These further numbers aren't settled. The distortion that traps the hole costs 1.30 eV, so that its light would peak at 2.08 eV.", "With the Fermi level at the valence-band top, the formation energy is 0.27 eV at a charge of +2, 2.37 eV at +1 and 3.07 eV at 0. By these runs those charges are never stable.", "N₂ and O₂ are taken as no richer than at 1000 K and 1 bar, and all else is at 0 K. With the Fermi level near enough to the valence-band top, or less than 0.31 eV below the conduction-band bottom, its energy is below zero, so it would form until it had pushed the Fermi level back.", "With two or more holes, this defect may have a lower structure than the search found, since the atoms around it can then bond or move in more ways than were tried. So the values that this is likeliest to change aren't given, and the others are for the structures that were found.", "The remaining notes are on the crystal's structure and ground state.", "Learned potentials relaxed some other structures of this formula and put them higher, and DFT didn't calculate them, so one may still be lower."]}, "run_times": {"this_property": ["Our DFT code, r²SCAN single point (26 atoms, 48 k-points): 7 s on 4 vCPUs (Intel Xeon 6975P-C).", "Our DFT code, HSE06 single point with band energies (26 atoms, 32 k-points, bands at 1 k-point): 62 s on 16 vCPUs (AMD EPYC).", "Our DFT code, r²SCAN single point with band energies (26 atoms, 75 k-points, bands at 4 k-points): 15 s on 4 vCPUs (Intel Xeon 6975P-C).", "Our DFT code, r²SCAN DFPT Γ-point phonons, permittivity and Born charges with their ground state (26 atoms, 48 k-points, further k-points of its own for the field's response): 72 s on 16 vCPUs (AMD EPYC).", "pydefect, finite-size charge corrections, 34 runs: 2 to 3 s each on 4 vCPUs, summing to 70 s.", "Our DFT code, r²SCAN single point, 7 runs (78 atoms, 1 k-point): from 22 s (charged cell) to 41 s (spin-polarised) on 4 vCPUs (Intel Xeon), summing to 3.6 min.", "Our DFT code, r²SCAN single point with band energies (26 atoms, 75 k-points, bands at 13 k-points): 15 s on 4 vCPUs (Intel Xeon).", "Its runs, timed or not, include those on the perfect crystal, and any on an element, but not those behind its hull of competing phases."]}}